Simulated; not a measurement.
{"formula": "Ho2MgGe2", "space_group": "P4/mbm", "property": "relaxed structure and formation energy", "method": {"name": "r²SCAN", "program": "our DFT code", "known_error": "On compounds of trivalent lanthanides with 4f in the core in our tests, it missed measured volumes by 1.5% and five formation enthalpies by 0.1 eV per atom on average. Its competing phases and elements may have used one too. Put on one zero, their energies agreed within 0.13 meV per atom in nine of ten, but about one magnetic run in fifty ended in another state."}, "notes": ["A learned potential took the relaxation's first steps, and DFT finished it. No distortion of lower symmetry was looked for, except any that an order of spins or orbitals brings, so the crystal may be unstable against one.", "The hull is built from a list of measured and predicted phases of these elements, in the same method. Most of those were relaxed by a learned potential and then loosely by DFT, which in a few left the potential's cell as it was.", "The states at the Fermi level are averaged over about 0.1 eV.", "Our list of phases has no other structure of this formula, so none was compared.", "Ho is calculated as trivalent, with its 4f electrons held in the core, so their moment and levels are left out. Its PAW file is pslibrary's, regenerated with an added f projector that was set by agreement with VASP."], "values": {"formation_energy_eV_per_atom": -0.867, "energy_above_hull_meV_per_atom": 0, "band_gap_eV": 0.0, "states_at_fermi_level_per_eV_per_atom": 0.25, "unenhanced_sommerfeld_coefficient_mJ_per_K2_per_mol_of_atoms": 0.59, "density_g_per_cm3": 7.59, "volume_Å3_per_atom": 21.85, "magnetic_order_without_4f_moments": "none", "dimensions_of_bonding": 3, "is_polar": false, "nearest_neighbours_Å": {"Ge–Ge": 2.51, "Mg–Ge": 2.86, "Ho–Ge": 2.92}, "neighbours": {"Ho": "6 Ge (2 at 2.92 and 4 at 3.05 Å), 4 Mg at 3.39 Å and 1 Ho at 3.62 Å", "Mg": "4 Ge at 2.86 Å and 8 Ho at 3.39 Å", "Ge": "1 Ge at 2.51 Å, 2 Mg at 2.86 Å and 6 Ho (2 at 2.92 and 4 at 3.05 Å)"}, "lowest_mixture_of_other_formulas": [{"formula": "Ho4MgGe4", "space_group": "Pnma", "share_of_atoms": 0.6, "formation_energy_eV_per_atom": -0.907, "structure_is_from": "the Materials Project"}, {"formula": "HoMgGe", "space_group": "I4/mmm", "share_of_atoms": 0.4, "formation_energy_eV_per_atom": -0.739, "structure_is_by_analogy": true}], "energy_above_that_mixture_meV_per_atom": -27}, "structure": {"cell": {"a": 7.206, "c": 4.207}, "sites": [["Ho", "4g", 0.1776, 0.6776, 0], ["Mg", "2b", 0, 0, 0.5], ["Ge", "4h", 0.3767, 0.8767, 0.5]], "relaxed_in": "r²SCAN", "before_relaxation": {"source": "a calculated one from the Materials Project", "space_group": "P4/mbm", "cell": {"a": 7.215, "c": 4.198}, "sites": [["Ho", "4g", 0.1775, 0.6775, 0], ["Mg", "2b", 0, 0, 0.5], ["Ge", "4h", 0.3769, 0.8769, 0.5]]}}, "measured": ["The measured magnetic order is antiferromagnetic, at low temperature (quoted by Menouer et al., Scientific Reports, 2021). The calculation holds the 4f electrons of Ho in the core, and so leaves out their moments.", "The measured Néel temperature is 14 K (quoted by Menouer et al., Scientific Reports, 2021). The calculation holds the 4f electrons of Ho in the core, and so leaves out their moments.", "A real order can be non-collinear, or repeat over a longer distance than any of the few arrangements that are calculated."], "notes_on_the_results": {"notes": ["The formation energy is relative to hcp Ho (with weak ferromagnetic 5d moments in r²SCAN; another order or stacking of that metal may lie slightly lower), hcp Mg and diamond Ge.", "The relaxed crystal is itself among the listed phases, one from the Materials Project, and the Materials Project or the COD lists a sample in its space group.", "Formation energies here have false steps from one lanthanide to the next. The energy above the hull mostly cancels these steps. These calculations overstate the lanthanides' contraction. In our r²SCAN tests against measured cells, insulators' volumes were typically 2% too large with Pr or Nd and 1 to 2% too small with Dy to Tm, against 0.5% too large with Y, La or Lu.", "No lower state came from starting with parallel spins.", "Its electrons could fill whole bands, but these overlap the next by at least 0.86 eV.", "In r²SCAN the crystal came out without moments, but a metal with much Ho can have a lower state with weak 5d moments, as the element has. Its formation energy, and any height above the hull, would then be slightly too high."]}, "run_times": {"relaxation_and_ground_state": ["The learned potential PET-OMat, first guess at the structure, which DFT may not use (10 atoms): 13 s on 4 vCPUs (Intel Xeon).", "Our DFT code, r²SCAN single point, 5 runs (10 atoms): from 5 s (160 k-points, light settings) to 11 s (160 k-points, spin-polarised, light settings) on 4 vCPUs, summing to 45 s.", "Our DFT code, r²SCAN relaxation (10 atoms, 180 k-points, 5 steps): 7 s on 16 vCPUs (Intel Xeon).", "Our DFT code, r²SCAN single point with band energies (10 atoms, 192 k-points, bands at 128 k-points): 16 s on 4 vCPUs (AMD EPYC 9R45).", "Together these used 6.8 vCPU-minutes."]}}